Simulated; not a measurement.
{"formula": "Tl2Sc2UTe6", "space_group": "C2/m", "property": "electric field gradients and quadrupole couplings", "method": {"name": "r²SCAN+rVV10", "program": "dft", "known_error": "In our tests on 74 crystals, none a known magnet or with a U, 83 quadrupole couplings lay typically 10% from the measured ones, but small ones can be far off, and in four salts with nearly degenerate d orbitals Fe's Mössbauer splittings were mostly 1.6 to 3 times too large."}, "notes": ["The gradients are for atoms at rest. Vzz is the tensor's principal value of largest size. A coupling is the size of eQVzz/h, for the isotope's tabulated quadrupole moment Q (Stone, IAEA, INDC(NDS)-0833, 2021). A site's number counts its element's sites in the structure's order.", "Spin–orbit coupling is left out, which can move the gradients at and beside Tl, U and Te. In our tests it moved some heavy elements' by next to nothing, and Bi's in Bi₂Se₃ by over half.", "We haven't compared a gradient at Tl with measurement, so the known error doesn't cover it.", "The gradients are those of the magnetic state, whose order, uneven filling of the orbitals or slight distortion can give a site a gradient or an asymmetry that the structure's symmetry forbids. Where it makes a site's atoms differ, the largest is given. An NQR line leaves out the hyperfine field of that order, which would split it.", "The remaining notes are on the crystal's structure and ground state.", "A partly filled 5f shell has several states in r²SCAN, and a calculation can end in one that is up to 0.1 eV per atom above the lowest, with another gap and another ranking of the magnetic orders.", "The ground state's moments on uranium are the spins alone, without the orbital moments that spin–orbit coupling brings. The real moments on uranium, and their order, may be quite different, or they may vanish.", "With moments on an open 5f shell, the gap in r²SCAN+rVV10 was typically one to two thirds of HSE06's in our tests, both without spin–orbit coupling, which may narrow them.", "With spin–orbit coupling a gap in r²SCAN+rVV10 is usually too narrow, so it needn't be nearer the real one than the gap without.", "r²SCAN+rVV10 can choose the wrong magnetic order, or give one to a crystal that really has none."], "caution": "The crystal's structure or ground state is in some doubt; see the notes after the results.", "values": {"sites": {"Tl": {"Vzz_1e21_V_per_m2": -4.71, "asymmetry": 0.15}, "Sc": {"Vzz_1e21_V_per_m2": -0.44, "asymmetry": 0.75, "Vzz_axis": "at 53° to its shortest bond (to Te)", "isotope": "45Sc", "quadrupole_coupling_size_MHz": 2.35, "highest_NQR_line_MHz": 0.473}, "U": {"Vzz_1e21_V_per_m2": null}, "Te1": {"Vzz_1e21_V_per_m2": -10.4, "asymmetry": 0.34}, "Te2": {"Vzz_1e21_V_per_m2": 6.11, "asymmetry": 0.71}}}, "structure": {"cell": {"a": 7.332, "b": 12.832, "c": 8.432, "beta": 106.8}, "sites": [["Tl", "4g", 0, 0.1609, 0], ["Sc", "4h", 0, 0.3308, 0.5], ["U", "2c", 0, 0, 0.5], ["Te", "4i", 0.2795, 0, 0.2914], ["Te", "8j", 0.242, 0.1714, 0.7104]], "relaxed_in": "r²SCAN+rVV10", "starting_structure": "a calculated one from the Alexandria database"}, "ground_state": {"method": "r²SCAN+rVV10", "program": "dft", "energy_above_hull_meV_per_atom": 36, "magnetic_order": "antiferromagnetic"}, "notes_on_the_results": {"notes": ["In 10²¹ V/m², Vzz comes out as +5.61 (asymmetry 0.06) at U. That isn't given as a value, since the f shell may be partly filled, and this calculation can't be relied on for which of its orbitals are filled.", "The remaining notes are on the crystal's structure and ground state.", "In its magnetic order, a distortion strains the crystal by up to 0.4%, which is averaged out in the structure that is given.", "The ground state's band edges weren't searched for again with spin–orbit coupling, so its gap with that may be too wide."]}, "run_times": {"this_property": ["r²SCAN+rVV10 single point with electric field gradients (22 atoms, 48 k-points, spin-polarised): 8.9 min on 16 vCPUs (AMD EPYC)."]}}